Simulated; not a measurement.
{"formula": "MgZnSe2", "space_group": "Cm", "property": "point defect", "of": {"defect": "F on Se's site", "site": ["Se", "2a", 0.6781, 0, 0.5452]}, "method": {"name": "HSE06 supercell at one k-point, with the atoms held where r²SCAN+rVV10 left them after a search in PBEsol, and corrected for its size", "program": "VASP 6.6.1, with our DFT code for the band gap and the permittivities, and pydefect 0.10.1 for the correction", "known_error": "Twenty donors' levels were 0.13 eV from measured ones on average, but the eight deeper than 0.1 eV were 0.3 off and the worst 1.2."}, "notes": ["Charges from +1 to −1 were calculated, in a supercell of 48 atoms whose images lie 10.8 Å apart. There, at one mean-value k-point, away from Γ, VASP relaxed twelve defect structures with PBEsol, and then, with r²SCAN+rVV10, the best at each charge that the defect held. A relaxation stops, often at its first step in the second functional, once it is predicted to gain under 4 meV more in the first or 8 meV in the second, and that gain is counted. One that runs out of steps may have up to 50 meV left. The size correction (after Kumagai and Oba) uses a static permittivity of 7.8 to 8.1 by axis. Of three sites it is on the one that is lowest at a charge of +1, by 0.14 and 0.69 eV in PBEsol. Its other charges were started only there, and on another site its levels may differ. Of the four sites that Se has, only three were calculated.", "Only the nearest neighbours are listed, so longer bonds may be left out.", "The remaining notes are on the crystal's structure and ground state.", "The gap in r²SCAN+rVV10 is typically 20 to 30% too narrow, by our tests."], "caution": "Some of these results are doubtful; see the notes after them.", "values": {"host_band_gap_eV": 3.0, "stable_charges": [1, -1], "transition_levels": [{"charges": "+1/-1", "above_valence_band_eV": 2.48, "below_conduction_band_eV": 0.51}]}, "structure": {"cell": {"a": 13.558, "b": 4.078, "c": 7.106, "beta": 99.82}, "sites": [["Mg", "2a", 0, 0, 0], ["Mg", "2a", 0.2461, 0, 0.7402], ["Zn", "2a", 0.4944, 0, 0.492], ["Zn", "2a", 0.7483, 0, 0.2495], ["Se", "2a", 0.1913, 0, 0.0683], ["Se", "2a", 0.4371, 0, 0.8005], ["Se", "2a", 0.6781, 0, 0.5452], ["Se", "2a", 0.932, 0, 0.3161]], "relaxed_in": "r²SCAN+rVV10", "starting_structure": "a calculated one from the Alexandria database"}, "ground_state": {"method": "r²SCAN+rVV10", "program": "our DFT code", "energy_above_hull_meV_per_atom": 26, "magnetic_order": "none"}, "notes_on_the_results": {"notes": ["VASP then ran HSE06 on three of the defect's structures and on the perfect cell, with the atoms held. Those are the states that were stable in r²SCAN or might become so, and the hybrid hasn't tested any other charge. The valence-band top is the perfect cell's highest level, moved by r²SCAN's step from its k-point to the true top, and the gap of 3.0 eV is HSE06's by our DFT code.", "As the Fermi level rises through the gap, the defect's charge goes from +1 to −1. (+1/−1) lies 2.48 eV above the valence-band top and 0.51 eV below the conduction-band bottom. It takes more than one electron at once (negative U), and there the charge 0 lies 0.47 eV higher.", "Counting from the valence-band top, the study from r²SCAN+rVV10's energies, in the same gap, has (+1/−1) at 2.34 eV.", "At a charge of +1, it has 2 Mg at 1.91 Å, where Se had 2 Zn at 2.45 Å and 2 Mg at 2.55 Å (of which 2 Zn are now 3.52 to 3.54 Å away), and lies 0.8 Å off the site. At a charge of −1, it has 2 Mg at 1.88 Å, where Se had 2 Zn at 2.45 Å and 2 Mg at 2.55 Å (of which 2 Zn are now 3.02 to 3.06 Å away), and lies 1.3 Å off the site, and one Zn atom has moved 1.0 Å towards the defect's site.", "HSE06 often makes so wide a gap too narrow, by a few tenths of an eV or, in the widest, by over 2 eV, so levels may lie further from one edge or both than is given, and one just inside the true gap may be missed.", "Another form of this crystal is 2 meV per atom lower, so this one may be unstable to a distortion that this supercell can't hold."]}, "run_times": {"this_property": ["Our DFT code, r²SCAN single point, 2 runs (8 atoms): 10 s (60 k-points) and 20 s (225 k-points) on 4 vCPUs (AMD EPYC).", "Our DFT code, r²SCAN single point with band energies, 3 runs (8 atoms): from 9 s (60 k-points, bands at 5 k-points) to 26 s (96 k-points, bands at 4 k-points) on 4 vCPUs, summing to 60 s.", "Our DFT code, HSE06 single point (8 atoms, 64 k-points): 33 s on 16 vCPUs (AMD EPYC).", "Our DFT code, r²SCAN DFPT Γ-point phonons, permittivity and Born charges with their ground state (8 atoms, 80 k-points, further k-points of its own for the field's response): 43 s on 16 vCPUs (AMD EPYC).", "pydefect, finite-size charge corrections, 16 runs: 2 to 3 s each on 4 vCPUs, summing to 36 s.", "Its runs, timed or not, include those on the perfect crystal, and the semilocal search for the defect's structures."]}}